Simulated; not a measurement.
{"formula": "Sr2NiIr3Si4", "space_group": "P-4m2", "property": "magnetic ground state among collinear orders", "method": {"name": "r²SCAN", "program": "dft", "known_error": "On metals of V to Ni other than oxides and halides in our tests, it told rightly whether a magnet has a net moment or is an antiferromagnet in 82 of 96, made strong magnets' net moments 14% too large on average, and gave moments to 13 of 22 that have no magnetic order. Its competing phases and elements may have used any of our builds. Put on one zero, their energies agreed within 0.13 meV per atom in nine of ten, but about one magnetic run in fifty ended in another state."}, "notes": ["The moments are spins alone, and a site's is that within a sphere whose radius is about 0.4 of its atom's shortest bond.", "A label such as Ir1 counts that element's sites, in the structure's order.", "The values with spin–orbit coupling rest on a further run, with no atom moved and the spins started along c. All the others leave it out.", "The polarisation is averaged over about 0.1 eV.", "Moments that are too large can reverse the polarisation's sign, as they do in iron.", "In our tests r²SCAN made most magnetic metals' net moments too large, a few by over half. A weak moment can be several times too large, and even a large one may not be real."], "caution": "Some of these results are doubtful; see the notes after them.", "structure": {"cell": {"a": 4.163, "c": 10.031}, "sites": [["Sr", "2g", 0, 0.5, 0.2494], ["Ni", "1a", 0, 0, 0], ["Ir", "1b", 0.5, 0.5, 0], ["Ir", "2g", 0, 0.5, 0.6255], ["Si", "1c", 0.5, 0.5, 0.5], ["Si", "1d", 0, 0, 0.5], ["Si", "2g", 0, 0.5, 0.8801]], "relaxed_in": "r²SCAN", "starting_structure": "a calculated one from the Alexandria database"}, "values": {"magnetic_order": "ferromagnetic", "kind_of_order_is_decided_in_this_method": false, "net_moment_μB_per_formula_unit": 0.39, "magnetisation_T": 0.026, "site_moments_μB": {"Ni": 0.26, "Ir1": 0.1}, "spin_polarisation_at_fermi_level_percent": 0, "with_spin_orbit": {"net_spin_moment_μB_per_formula_unit": 0.14}, "without_it_on_the_same_k_points": {"net_spin_moment_μB_per_formula_unit": 0.14}, "list_of_orders": [{"order": "parallel spins", "energy_meV_per_magnetic_atom": 0}, {"order": "spins opposed in none of the Ni–Ni pairs at 4.16 Å and all at 10.03 Å", "energy_meV_per_magnetic_atom": 0.2}, {"order": "spins opposed in all of the Ni–Ni pairs at 4.16 Å and none at 10.03 Å", "energy_meV_per_magnetic_atom": 0.4}, {"order": "no moments", "energy_meV_per_magnetic_atom": 1.4}]}, "ground_state": {"method": "r²SCAN", "program": "dft", "energy_above_hull_meV_per_atom": 99}, "notes_on_the_results": {"notes": ["By their coarse meshes of k-points, the list's energies can be several meV off.", "The magnetic order is undecided, since the lowest states are too close to rank with confidence. One of them has opposed spins and no net moment, and the values are for another. DFT often gives a metal weak moments that the real one lacks, so this one's may not be real.", "This is the lowest state found from seven collinear starts. The list's distances and energies, per Ni, are from rougher runs with fewer k-points, on the structure relaxed from parallel spins. With the full k-points, and relaxed only where that promised a gain, the best other state lies 0.1 meV per Ni higher.", "Its states at the Fermi level have no value with spin–orbit coupling, since the ground state and the further runs with it and without it don't all have the same net moment, which may or may not be the coupling's doing."]}}